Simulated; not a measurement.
{"material": "amorphous SiO₂/largely crystalline HfO₂ with an oxide layer of 75% Ta and 25% Be", "family": "dipole layers between amorphous silica and largely crystalline hafnia", "design": {"dopant": "Ta", "codopant": "Be", "share": 25}, "added_cations_1e14_per_cm2": {"Be": 1.81, "Ta": 5.44}, "method": "Learned potentials made this structure. NEP89 quenched the two films, and PET-MAD relaxed them, and then, with every mass set to 25 u, melted the middle of the stack at 5000 K, held it at 3200 K for 4.5 ps, cooled it to 1400 K in 9 ps and then to 100 K, and relaxed it. r²SCAN at 500 eV (PAW, Γ point, dipole correction) then relaxed it for up to 12 steps, towards 0.12 eV/Å. Atoms tagged 0 stayed where the potentials put them, and those tagged 2 moved as one body. The undoped stacks' and crystalline oxides' values were calculated beforehand in the DFT code, with the same PAW files. A threshold shift is the vacuum step of a blank, which is the same stack with a layer of HfO₂, less this stack's.", "check_against_measurements": "This method missed its check: for six elements, differences between mean shifts were 0.32 V off, where 0.25 was allowed and predicting no change gives 0.44. That supports a large change's direction, and not its size. The other quantities are unchecked. No measured shift was compared for Be.", "limits": "There is no silicon channel, gate metal or fixed charge, and the layer was put at the interface by hand. The potentials have no explicit long-range electrostatics. PET-MAD's energies favour large dipoles more than r²SCAN's do, so it probably exaggerates differences between layers. The slab's free faces can set its gap. The melt's height is fixed by an assumed volume for each oxide, which the added thickness mostly repeats.", "note": "This is one small glass. Its step scatters from glass to glass by 0.6 to 1.2 V, depending on the layer, so only the mean of many is a prediction. A state's shares are as the DFT code divides it among the atoms, and another division would give other shares.", "zero_of_the_shifts": "The blank only adds HfO₂ to HfO₂, which should shift nothing, yet its vacuum step lies 0.26 ± 0.05 V from that of the stack with no layer, for an unknown cause. So the zero of these shifts is unsure by about that much, and those from the blank were mostly more negative than the measured ones. This layer's mean shift is negative from the blank and positive from the stack with no layer, so the calculation doesn't show which way it moves a threshold.", "threshold_shift_of_all_cells_V": {"mean": -0.051, "standard_error": 0.069, "cells": 128, "mean_from_the_stack_with_no_layer": 0.214}, "r2SCAN": {"vacuum_step_hafnia_less_silica_eV": -2.501, "slab_gap_eV": 3.1, "highest_filled_state_shares": {"O": 0.96, "Si": 0.04, "Hf": 0.0, "Ta": 0.0, "Be": 0.0}, "lowest_empty_state_shares": {"O": 0.35, "Si": 0.0, "Hf": 0.16, "Ta": 0.48, "Be": 0.0}, "threshold_shift_V": 1.585, "largest_force_left_eV_per_angstrom": 0.081, "dopants": {"Be": {"effective_coordination_number": 2.9, "oxygen_bond_angstrom": 1.541, "share_of_its_oxygens_on_Si": 0.5, "share_of_its_oxygens_on_Hf": 0.0}, "Ta": {"effective_coordination_number": 4.49, "oxygen_bond_angstrom": 1.913, "share_of_its_oxygens_on_Si": 0.24, "share_of_its_oxygens_on_Hf": 0.64}}, "Si_O_Si_bridges": 43, "oxygens_on_one_Si": 10, "O_O_bonds": 0}, "structure_from_the_learned_potentials": {"cell_angstrom": [10.5, 10.5, 30.0], "elements": "O O O O O O O O O O Si O O Si O Si O Si Si Si O O Si O Si Si O O O O O O O O O Si Si Si Si O O O O Si Si Si Si O O O O O O Si O Si Si Si O Si Si O O O Si O O O O O O O O O Hf O O Hf O O O O Hf Hf O Hf Hf O O O O O O O Hf Hf Hf O O O Hf O O O O Hf O O O O O Hf Hf O O O O Hf O O O Hf Hf O O Hf Hf O O O Hf O Hf O O Hf Hf O Hf O Hf O O O O O O O O O O O Ta Be Ta Ta O O O O Ta O O Be O O Ta Ta O", "tags": "1111110101100110011011001100011111101000000011001010110101000101010000002122121222221111211211111221122111122212122222112121221122222111112122111111111111111111111111111", "positions_angstrom": [[0.795, 6.9, 10.321], [2.705, 6.851, 12.164], [8.679, 0.974, 12.813], [10.245, 10.331, 11.155], [10.493, 7.114, 13.927], [0.706, 0.595, 13.483], [4.453, 9.65, 7.095], [8.544, 10.07, 15.034], [8.537, 1.467, 6.646], [9.144, 6.508, 11.587], [2.008, 6.022, 10.932], [7.376, 3.233, 5.333], [0.946, 4.693, 7.335], [3.817, 2.573, 12.503], [5.722, 0.066, 10.908], [6.876, 3.673, 9.257], [5.668, 2.308, 6.858], [5.172, 10.36, 12.426], [1.381, 3.055, 10.863], [7.638, 4.477, 6.374], [7.159, 4.484, 10.586], [7.016, 2.062, 9.643], [7.037, 1.801, 6.119], [3.736, 7.984, 9.154], [8.417, 0.37, 16.401], [9.604, 9.897, 9.768], [4.227, 7.091, 6.747], [0.634, 2.072, 6.927], [2.06, 8.692, 7.228], [8.644, 8.806, 12.808], [1.398, 4.594, 11.374], [3.245, 5.666, 9.897], [6.454, 10.159, 13.41], [8.676, 8.446, 10.042], [9.638, 10.396, 17.377], [10.15, 5.696, 7.359], [9.176, 7.303, 12.992], [1.544, 3.213, 7.664], [5.978, 0.838, 9.506], [6.539, 0.26, 5.742], [0.088, 8.867, 9.061], [5.784, 6.479, 8.724], [7.687, 3.846, 7.872], [4.573, 2.698, 7.984], [4.199, 7.422, 12.445], [4.522, 6.679, 9.725], [0.469, 8.68, 7.479], [9.09, 5.178, 6.234], [5.139, 6.953, 11.196], [5.279, 3.87, 8.899], [4.241, 9.036, 12.54], [10.352, 9.984, 6.703], [2.648, 2.253, 11.439], [8.056, 10.14, 13.479], [9.738, 0.863, 8.834], [10.241, 0.993, 12.287], [5.798, 6.813, 7.117], [9.644, 6.976, 10.086], [4.536, 1.378, 8.94], [9.944, 0.983, 7.233], [3.575, 8.362, 7.565], [8.19, 6.594, 14.118], [6.461, 5.6, 6.288], [3.026, 3.331, 13.788], [6.073, 9.755, 6.958], [4.339, 1.112, 13.007], [9.519, 5.755, 8.852], [6.605, 8.215, 6.806], [3.15, 3.108, 7.324], [6.627, 10.364, 8.374], [1.504, 2.949, 9.252], [10.481, 7.232, 6.962], [4.637, 1.293, 22.849], [5.345, 4.864, 15.88], [1.135, 8.014, 24.239], [1.132, 9.268, 22.656], [1.137, 5.448, 19.158], [6.384, 5.43, 23.138], [7.361, 7.841, 18.288], [1.137, 6.542, 22.851], [6.383, 4.055, 24.609], [8.131, 9.27, 22.656], [9.884, 5.431, 23.139], [4.637, 2.762, 24.24], [4.909, 7.204, 17.763], [1.118, 3.848, 20.556], [9.772, 6.161, 18.907], [9.589, 7.903, 19.782], [8.134, 6.545, 22.849], [1.128, 2.376, 19.072], [2.072, 7.822, 17.992], [1.138, 4.017, 22.659], [7.857, 5.169, 18.926], [6.248, 10.488, 20.945], [2.99, 6.196, 18.763], [9.968, 1.086, 19.434], [2.722, 1.147, 19.424], [2.886, 1.615, 24.666], [2.884, 4.056, 24.617], [8.084, 0.137, 19.289], [8.152, 3.758, 20.567], [9.88, 1.616, 24.666], [2.887, 6.866, 24.667], [6.309, 5.112, 21.016], [1.206, 10.341, 18.761], [6.148, 6.43, 19.418], [1.345, 9.746, 15.845], [6.384, 9.306, 24.614], [8.135, 1.298, 22.84], [4.635, 6.545, 22.847], [2.834, 2.542, 20.893], [9.882, 0.18, 23.14], [4.572, 3.642, 20.622], [6.383, 6.864, 24.666], [9.885, 6.866, 24.665], [4.641, 9.269, 22.654], [4.632, 4.018, 22.658], [2.884, 0.18, 23.139], [4.13, 7.255, 20.079], [9.773, 5.169, 20.829], [1.134, 1.293, 22.856], [4.725, 9.091, 20.608], [4.636, 8.014, 24.238], [9.883, 2.628, 20.888], [2.885, 9.307, 24.608], [8.135, 2.764, 24.235], [6.336, 1.079, 19.034], [6.413, 2.605, 20.44], [8.135, 4.022, 22.653], [6.389, 1.613, 24.663], [8.134, 8.015, 24.24], [9.883, 4.058, 24.61], [6.387, 0.178, 23.138], [2.941, 5.046, 20.833], [9.826, 10.428, 21.03], [9.804, 6.019, 15.467], [8.245, 9.114, 20.573], [5.037, 9.936, 18.683], [1.135, 2.766, 24.243], [3.15, 10.367, 20.868], [2.886, 5.428, 23.143], [9.88, 9.307, 24.611], [6.539, 7.901, 20.714], [4.749, 4.839, 18.907], [2.885, 4.625, 17.11], [10.104, 7.36, 17.024], [4.975, 3.42, 11.868], [9.846, 4.658, 17.35], [7.885, 4.958, 15.845], [4.375, 2.185, 18.857], [0.785, 4.734, 15.131], [8.614, 1.993, 16.169], [8.29, 3.585, 17.129], [1.093, 0.55, 14.914], [4.669, 3.686, 17.149], [2.151, 3.467, 15.428], [6.443, 2.934, 17.553], [8.594, 2.59, 18.816], [1.218, 1.938, 15.67], [6.911, 0.04, 17.023], [6.353, 5.907, 14.574], [0.057, 2.389, 11.526], [4.858, 6.786, 13.784], [6.27, 4.209, 11.803], [3.813, 2.428, 16.167], [6.449, 7.832, 15.616], [6.088, 8.588, 17.207], [0.741, 9.036, 17.378], [6.59, 4.762, 13.24]]}, "structure_after_r2SCAN": {"cell_angstrom": [10.5, 10.5, 30.0], "elements": "O O O O O O O O O O Si O O Si O Si O Si Si Si O O Si O Si Si O O O O O O O O O Si Si Si Si O O O O Si Si Si Si O O O O O O Si O Si Si Si O Si Si O O O Si O O O O O O O O O Hf O O Hf O O O O Hf Hf O Hf Hf O O O O O O O Hf Hf Hf O O O Hf O O O O Hf O O O O O Hf Hf O O O O Hf O O O Hf Hf O O Hf Hf O O O Hf O Hf O O Hf Hf O Hf O Hf O O O O O O O O O O O Ta Be Ta Ta O O O O Ta O O Be O O Ta Ta O", "tags": "1111110101100110011011001100011111101000000011001010110101000101010000002122121222221111211211111221122111122212122222112121221122222111112122111111111111111111111111111", "positions_angstrom": [[0.803, 6.908, 10.317], [2.707, 6.846, 12.175], [8.664, 0.994, 12.802], [10.227, 10.336, 11.15], [10.49, 7.158, 13.908], [0.68, 0.594, 13.482], [4.453, 9.65, 7.095], [8.538, 10.072, 15.007], [8.537, 1.467, 6.646], [9.152, 6.529, 11.561], [2.01, 6.026, 10.928], [7.376, 3.233, 5.333], [0.946, 4.693, 7.335], [3.812, 2.569, 12.483], [5.726, 0.065, 10.911], [6.876, 3.673, 9.257], [5.668, 2.308, 6.858], [5.164, 10.361, 12.418], [1.373, 3.064, 10.856], [7.638, 4.477, 6.374], [7.166, 4.484, 10.587], [7.013, 2.062, 9.653], [7.037, 1.801, 6.119], [3.736, 7.984, 9.154], [8.427, 0.371, 16.37], [9.6, 9.903, 9.755], [4.227, 7.091, 6.747], [0.634, 2.072, 6.927], [2.06, 8.692, 7.228], [8.626, 8.822, 12.782], [1.401, 4.599, 11.377], [3.25, 5.668, 9.904], [6.44, 10.168, 13.412], [8.659, 8.465, 10.018], [9.639, 10.373, 17.345], [10.15, 5.696, 7.359], [9.177, 7.329, 12.953], [1.544, 3.213, 7.664], [5.978, 0.838, 9.506], [6.539, 0.26, 5.742], [0.088, 8.867, 9.061], [5.784, 6.479, 8.724], [7.687, 3.846, 7.872], [4.573, 2.698, 7.984], [4.2, 7.428, 12.432], [4.522, 6.682, 9.717], [0.469, 8.68, 7.479], [9.09, 5.178, 6.234], [5.139, 6.964, 11.188], [5.279, 3.87, 8.899], [4.231, 9.041, 12.544], [10.352, 9.984, 6.703], [2.634, 2.25, 11.437], [8.042, 10.155, 13.453], [9.738, 0.863, 8.834], [10.228, 1.001, 12.276], [5.798, 6.813, 7.117], [9.652, 6.999, 10.057], [4.536, 1.378, 8.94], [9.944, 0.983, 7.233], [3.575, 8.362, 7.565], [8.202, 6.593, 14.073], [6.461, 5.6, 6.288], [3.032, 3.332, 13.772], [6.073, 9.755, 6.958], [4.335, 1.115, 13.003], [9.519, 5.755, 8.852], [6.605, 8.215, 6.806], [3.15, 3.108, 7.324], [6.627, 10.364, 8.374], [1.504, 2.949, 9.252], [10.481, 7.232, 6.962], [4.664, 1.221, 22.816], [5.374, 4.868, 15.862], [1.161, 7.942, 24.206], [1.159, 9.196, 22.623], [1.173, 5.443, 19.146], [6.41, 5.357, 23.105], [7.341, 7.88, 18.287], [1.164, 6.47, 22.818], [6.41, 3.982, 24.576], [8.158, 9.198, 22.623], [9.911, 5.359, 23.106], [4.663, 2.69, 24.207], [4.916, 7.192, 17.729], [1.148, 3.816, 20.522], [9.809, 6.144, 18.869], [9.584, 7.895, 19.721], [8.161, 6.473, 22.816], [1.162, 2.363, 19.046], [2.086, 7.821, 17.959], [1.164, 3.944, 22.626], [7.885, 5.179, 18.897], [6.282, 10.441, 20.917], [3.012, 6.199, 18.707], [9.992, 1.072, 19.416], [2.752, 1.123, 19.406], [2.913, 1.543, 24.633], [2.911, 3.984, 24.584], [8.105, 0.151, 19.268], [8.177, 3.735, 20.524], [9.906, 1.544, 24.633], [2.913, 6.794, 24.634], [6.335, 5.074, 20.983], [1.213, 10.332, 18.747], [6.167, 6.426, 19.396], [1.374, 9.755, 15.831], [6.41, 9.234, 24.581], [8.162, 1.226, 22.807], [4.661, 6.472, 22.814], [2.858, 2.504, 20.87], [9.909, 0.108, 23.106], [4.598, 3.613, 20.582], [6.41, 6.791, 24.632], [9.911, 6.794, 24.632], [4.667, 9.197, 22.621], [4.658, 3.945, 22.625], [2.911, 0.108, 23.106], [4.164, 7.231, 20.048], [9.8, 5.129, 20.794], [1.16, 1.22, 22.823], [4.749, 9.066, 20.576], [4.663, 7.942, 24.205], [9.909, 2.588, 20.867], [2.911, 9.235, 24.574], [8.161, 2.692, 24.202], [6.355, 1.074, 18.978], [6.446, 2.579, 20.399], [8.161, 3.95, 22.62], [6.416, 1.541, 24.63], [8.16, 7.942, 24.207], [9.91, 3.985, 24.577], [6.413, 0.105, 23.105], [2.974, 5.005, 20.825], [9.843, 10.38, 20.997], [9.828, 6.031, 15.408], [8.246, 9.104, 20.522], [5.04, 9.934, 18.66], [1.161, 2.694, 24.21], [3.173, 10.335, 20.848], [2.912, 5.356, 23.11], [9.906, 9.235, 24.578], [6.557, 7.865, 20.717], [4.776, 4.83, 18.882], [2.913, 4.641, 17.09], [10.12, 7.354, 16.989], [4.965, 3.428, 11.86], [9.878, 4.656, 17.328], [7.919, 4.976, 15.821], [4.395, 2.178, 18.836], [0.808, 4.743, 15.093], [8.637, 1.992, 16.143], [8.318, 3.591, 17.091], [1.108, 0.56, 14.896], [4.699, 3.693, 17.121], [2.161, 3.466, 15.406], [6.472, 2.938, 17.536], [8.636, 2.602, 18.785], [1.222, 1.943, 15.659], [6.923, 0.062, 17.006], [6.379, 5.906, 14.533], [0.052, 2.402, 11.531], [4.884, 6.797, 13.77], [6.272, 4.193, 11.783], [3.826, 2.435, 16.151], [6.486, 7.829, 15.606], [6.073, 8.594, 17.174], [0.745, 9.034, 17.347], [6.592, 4.728, 13.23]]}, "run_times": ["melt and quench of 2 cells with the learned potential PET-MAD, 64 runs (169 atoms): 2,091 to 5,476 s each on 4 vCPUs (AMD EPYC, Intel Xeon).", "r²SCAN relaxation, 128 runs (169 atoms): 141 to 1,250 s each on 16 vCPUs (AMD EPYC, Intel Xeon).", "HSE06 single point, 4 runs (169 atoms): 439 to 1,078 s each on 16 vCPUs (AMD EPYC, Intel Xeon)."]}